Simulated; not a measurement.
{"step": "cyclo[CCHCHCHCH]* → CHCHCHCHC*", "face": "Ru(10-15)", "about": "Part of a network of reactions for the thermal atomic layer deposition of Ru on itself. The slab was cut from the crystal at rev-vdW-DF2's lattice (a = 2.711, c = 4.276 Å), and is 7.2 Å thick, with its lowest 50% of atoms held. It has narrow (0001) terraces, between steps of both close-packed sorts. In rev-vdW-DF2's tests of this slab with Cl, CO and an adatom, a finer k-mesh than the energies' moved an energy of adsorption by up to 0.01 eV (0.6%), a wider cell (where the site was the same) by 0.01 eV (0.6%), and more held layers by 0.13 eV (7.0%), where the percentages are of those energies' mean size.", "method": "Plane-wave PAW DFT in our DFT code. rev-vdW-DF2 made the structures and vibrations, from starts that learned potentials proposed, and r²SCAN+rVV10, optB88-vdW and RPBE are single points on those structures. optB88-vdW is close kin to rev-vdW-DF2, so their agreement shows little, and RPBE has no dispersion, so it binds large fragments too weakly. A star marks what is adsorbed. Each fragment is alone in its cell on a clean face, where a film that grows is crowded and rough. Energies are electronic, with no zero-point energy unless they say so. The slab is Ru80, with its lowest 40 atoms held, in a cell of 1.35 nm² by 22.5 Å, with a dipole correction. Its k-mesh is 2×2 shifted for structures and 3×3 for energies, which are extrapolated from a Gaussian smearing of 0.2 eV. Each energy had a search for lower electronic states. rev-vdW-DF2's also tested for a magnet, and the other methods have spin only where it found one. Wavenumbers are with the slab held still, so by the reduced mass the stretch of a bond to one of its atoms is too low, by up to about half where that atom is much the lighter. Reactants and products are each at their lowest found, and apart, from runs that aren't among those timed here. Atoms count as bonded within 1.22 times the sum of their covalent radii plus 0.1 Å, and hollows of different stacking aren't told apart.", "search": "The learned potential PET-MAD began 18 scans and 40 guesses with the bonds half made, and refined the lowest, which it also tried at 24 other places. Another learned potential climbed from 32 copies of the lowest tops. DFT tried 1 of the lowest paths, and a lower one may exist. Moves between sites and conformers are taken to be faster than the step. One calculator jumped between all these structures, which is the likely cause of any warning on its trajectory's energy.", "known_errors": ["Against 15 barriers of small molecules on Ru, Rh, Ir and NiAl, derived from measurements (three are those of functionals that match molecular beams, one of them RPBE), the mean absolute error was 0.41 eV (46% of the mean size) in rev-vdW-DF2, 0.50 (55%) in r²SCAN+rVV10, 0.35 (39%) in optB88-vdW and 0.16 (18%) in RPBE. On average rev-vdW-DF2 put the 7 from the gas 0.56 eV (77%) too low, the 5 splittings on the surface 0.29 eV (31%) too low and the 3 recombinations 0.28 eV (22%) too high. In rev-vdW-DF2, 29 differences between them of over 0.2 eV (0.87 on average) were 58% off, and 86% had the right sign. So rev-vdW-DF2 missed our pass mark (0.2 eV and 25%, with differences under 50% off and 85% right in sign). RPBE met it. Trends between faces are barely tested. No measured case had a halogen, a precursor or a large ligand, or was on Mo or a silicide.", "A random 162 steps were searched again on PET-MAD alone, about three times as hard and from another seed. In rev-vdW-DF2 its top was over 0.1 eV lower (about 14% of a typical barrier) in 24, and that much higher in 11. Only 10 of the lower ones were converged saddles that lead to the products, and those were at most 0.5 eV lower.", "As a test of the program alone, VASP made r²SCAN+rVV10 single points on the same structures for 1099 steps of smaller fragments without spin. Its barriers differed from our DFT code's by a mean 0.004 eV (0.6% of their mean size), and by at most 0.03."], "outcome": "The top is a saddle that was converged on DFT's forces, with a negative curvature along its mode. DFT relaxations from its two sides gave the structures before and after it. Those could stop at 0.05 eV/Å, so either may be a shelf and no true minimum.", "top_above_the_reactants_eV": {"rev-vdW-DF2": 0.74, "r²SCAN+rVV10": 0.77, "optB88-vdW": 0.78, "RPBE": 0.78, "range": "0.04 eV, 5% of their mean size (0.04 eV without RPBE)"}, "reaction_energy_eV": {"rev-vdW-DF2": -0.15, "r²SCAN+rVV10": -0.16, "optB88-vdW": -0.05, "RPBE": -0.06, "range": "0.11 eV, 105% of their mean size (0.11 eV without RPBE)", "signs": "agree"}, "rates": {"about": "By transition-state theory, at kT/h over the highest in free energy of the top and the two sides, with no tunnelling, diffusion or count of equivalent paths. Where two fragments meet, a constant is per site, and is to be multiplied by both coverages. The adsorbate's atoms vibrate harmonically on a rigid slab, with imaginary modes and those under 50 cm⁻¹ raised to that, which understates the entropy of what is loosely bound.", "°C": [200, 300, 400], "forward": {"rev-vdW-DF2_zero_point_change_to_the_top_eV": -0.05, "rev-vdW-DF2_prefactor_over_the_top_at_300_°C_per_s": "4.7e+12", "log10_rate_constant_per_s": {"rev-vdW-DF2": [5.3, 6.6, 7.5], "r²SCAN+rVV10": [5.0, 6.3, 7.3], "optB88-vdW": [4.8, 6.2, 7.2], "RPBE": [4.9, 6.3, 7.3], "range": [0.5, 0.4, 0.3], "range_without_RPBE": [0.5, 0.4, 0.3]}}, "backward": {"rev-vdW-DF2_zero_point_change_to_the_top_eV": 0.07, "rev-vdW-DF2_prefactor_over_the_top_at_300_°C_per_s": "8.2e+12", "log10_rate_constant_per_s": {"rev-vdW-DF2": [2.7, 4.5, 5.7], "r²SCAN+rVV10": [2.3, 4.2, 5.5], "optB88-vdW": [3.3, 5.0, 6.2], "RPBE": [3.3, 5.0, 6.2], "range": [1.0, 0.8, 0.7], "range_without_RPBE": [1.0, 0.8, 0.7]}}}, "in_rev-vdW-DF2": {"apart": {"cyclo[CCHCHCHCH]*": "C to 3 Ru; C to 2 Ru (×2); C to 1 Ru (×2)", "CHCHCHCHC*": "C to 3 Ru (×2); C to 1 Ru (×2); C to 2 Ru; H to 1 Ru"}, "along_the_path": {"before": {"eV_against_the_top_on_the_structures_mesh": -0.74, "parting_C1–C2_Å": 1.47, "bonded": "C to 3 Ru; C to 2 Ru (×2); C to 1 Ru (×2)"}, "top": {"eV_against_the_top_on_the_structures_mesh": 0.0, "parting_C1–C2_Å": 2.01, "bonded": "C to 3 Ru; C to 2 Ru (×2); C to 1 Ru (×2)"}, "after": {"eV_against_the_top_on_the_structures_mesh": -0.58, "parting_C1–C2_Å": 2.76, "bonded": "C to 3 Ru (×2); C to 1 Ru (×3)"}}, "at_the_top": {"bonds_to_the_slab_Å": {"C1–Ru(s)": [1.96, 2.12, 2.16], "C2–Ru(s)": [2.17, 2.18], "C4–Ru(s)": [2.16], "C6–Ru(s)": [2.17], "C8–Ru(s)": [2.39, 2.46]}, "own_bonds_Å": {"C2–H3": 1.1, "C2–C4": 1.44, "C4–H5": 1.09, "C4–C6": 1.45, "C6–H7": 1.09, "C1–C8": 1.45, "C6–C8": 1.45, "C8–H9": 1.09}, "bader_charge_e": -0.83, "bader_charges_e": {"C1": -0.44, "C2": -0.29, "H3": 0.06, "C4": -0.1, "H5": 0.06, "C6": -0.13, "H7": 0.05, "C8": -0.12, "H9": 0.07}, "work_function_eV": {"clean": 4.87, "with_it": 4.5}, "d_band_centre_of_the_bonded_atoms_when_clean_eV": -1.45, "largest_move_of_a_slab_atom_Å": 0.17, "wavenumbers_cm-1": "364i 130 245 252 303 364 425 491 529 646 712 729 745 809 859 945 997 1047 1111 1135 1265 1308 1330 2991 3033 3042 3051", "structure_Å": "C1 0.00 0.00 0.13; C2 1.18 -1.49 0.77; H3 0.80 -2.46 1.13; C4 1.98 -0.70 1.67; H5 2.42 -1.17 2.56; C6 1.79 0.74 1.64; H7 2.11 1.35 2.49; C8 0.59 1.07 0.89; H9 -0.03 1.91 1.23; Ru(s) 0.42 1.40 -1.47; Ru(s) 0.71 -1.34 -1.35; Ru(s) -1.79 -0.24 -0.64; Ru(s) 3.12 -1.10 -0.12; Ru(s) 2.79 1.59 -0.09"}}, "run_times": ["a search for a fragment's poses with the learned potential PET-MAD (89 atoms): 501 s on 16 vCPUs (AMD EPYC).", "a search for a step's saddles with the learned potential PET-MAD (89 atoms): 959 s on 16 vCPUs (AMD EPYC).", "rev-vdW-DF2 search for a saddle and its ends in our DFT code, with the learned potential PET-MAD choosing the steps (89 atoms): 653 s on 16 vCPUs (Intel Xeon).", "rev-vdW-DF2 relaxation of a slab in our DFT code (80 atoms): 45 s on 16 vCPUs (AMD EPYC).", "rev-vdW-DF2 single point on a slab in our DFT code, with a search for lower electronic states, 3 runs (80 to 89 atoms): 29 to 1,382 s each on 16 vCPUs (AMD EPYC, Intel Xeon).", "r²SCAN+rVV10 single point on a slab in our DFT code, with a search for lower electronic states, 2 runs (80 to 89 atoms): 156 to 869 s each on 16 vCPUs (AMD EPYC, Intel Xeon).", "optB88-vdW single point on a slab in our DFT code, with a search for lower electronic states, 2 runs (80 to 89 atoms): 54 to 58 s each on 16 vCPUs (AMD EPYC).", "RPBE single point on a slab in our DFT code, with a search for lower electronic states, 2 runs (80 to 89 atoms): 37 to 156 s each on 16 vCPUs (AMD EPYC, Intel Xeon).", "searches for saddles and their ends with a learned potential, and not DFT (89 atoms): 19 s on one shared H100.", "rev-vdW-DF2 force constants of an adsorbate by finite differences in our DFT code, 2 runs (89 atoms): 501 to 1,212 s each on 16 vCPUs (AMD EPYC, Intel Xeon)."]}